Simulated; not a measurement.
{"material": "amorphous Hf₀.₇B₀.₃O₁.₈₅ on monolayer MoS₂", "family": "amorphous insulators on monolayer channels", "design": {"channel": "MoS2", "host": "Hf", "guest": "B", "share": 0.3, "nitrogen": 0}, "what": "one cell of amorphous Hf₀.₇B₀.₃O₁.₈₅", "formula": "Hf28B12O74", "method": "Quenched from the melt with the learned potential PET-MAD, which also gave the vibrations, and relaxed with its cell in r²SCAN (our DFT code). The gap with vibrations is from one snapshot, so its difference from the gap at rest is noisy. A gap is at Γ. It passes over one filled level for every 20 anions, and up to as many empty ones that are spread over fewer than ten atoms. The optical permittivity is from r²SCAN in VASP.", "check_against_measurements": {"summary": "This method failed its check, against 20 barriers for holes by photoemission on MoS₂ and WS₂ of one or more layers. A change of insulator was 1.31 eV off (root mean square), where 0.5 was allowed and predicting no change gives 1.28. The values were 1.0 eV off, and the worst, one each of TiO₂ and ZnO, 2.5 eV. Three changes of channel on silica were 0.95 eV off, against 0.57. Six conduction edges by internal photoemission were from 0.4 eV too low to 1.4 eV too high. These figures are from before hydrogen was tethered to the anions in the melt. The channel's gap, which the barrier for electrons subtracts, is unchecked, as are the density, the permittivity and the bonds.", "properties": {}}, "caveats": ["By our own rule, a cell is partly crystallised if its cations' strongest Bragg peak is over half a perfect crystal's. Glassy ones have 0.15 to 0.4 of it, and some lie between.", "The hybrid's gaps of these glasses can miss those of real films by about 2 eV either way. Silica's is 9.9 eV against a measured 8.9 (Afanas'ev and Stesmans, 2000)."], "quench_ps": 14.1, "partly_crystallised": false, "density_g_cm3": 7.13, "optical_permittivity_zz": 3.531, "gap_ev": {"r2scan": 4.697, "hse06": 5.834, "dielectric_dependent_pbe0": 6.927, "dielectric_dependent_pbe0_with_vibrations": 6.512}, "cations": {"B": {"anions_around": 3.083, "median_bond_angstrom": 1.386}, "Hf": {"anions_around": 6.321, "median_bond_angstrom": 2.119}}, "largest_force_left_ev_angstrom": 0.047, "structure_from_learned_potential": {"lattice_angstrom": [[11.38, 0.0, 0.0], [0.0, 11.38, 0.0], [0.0, 0.0, 11.38]], "sites_fractional": [["O", 0.3139, 0.5505, 0.3148], ["O", 0.3039, 0.0929, 0.474], ["O", 0.1163, 0.7247, 0.5793], ["O", 0.7593, 0.3803, 0.6443], ["Hf", 0.0759, 0.7062, 0.9842], ["Hf", 0.7844, 0.4759, 0.4107], ["B", 0.281, 0.204, 0.5221], ["Hf", 0.772, 0.4933, 0.1206], ["O", 0.899, 0.3387, 0.4493], ["O", 0.4141, 0.4961, 0.5637], ["O", 0.2945, 0.7397, 0.7238], ["Hf", 0.8332, 0.9946, 0.6901], ["O", 0.9611, 0.0799, 0.3203], ["O", 0.1316, 0.865, 0.9166], ["O", 0.4861, 0.4195, 0.3086], ["Hf", 0.6021, 0.9725, 0.858], ["B", 0.4049, 0.7573, 0.7684], ["O", 0.9615, 0.2784, 0.2306], ["O", 0.8939, 0.4008, 0.0327], ["B", 0.0598, 0.0668, 0.2372], ["O", 0.15, 0.5084, 0.5063], ["Hf", 0.8569, 0.9241, 0.3545], ["O", 0.4451, 0.8668, 0.796], ["Hf", 0.5539, 0.3055, 0.1909], ["O", 0.9065, 0.6432, 0.9052], ["O", 0.7476, 0.3629, 0.8555], ["Hf", 0.0463, 0.4042, 0.132], ["O", 0.2513, 0.1995, 0.8794], ["O", 0.2597, 0.9806, 0.7816], ["O", 0.4064, 0.0001, 0.6281], ["O", 0.6259, 0.5029, 0.4744], ["O", 0.2256, 0.3771, 0.1591], ["O", 0.802, 0.9386, 0.8584], ["Hf", 0.2591, 0.5912, 0.6158], ["O", 0.4906, 0.3439, 0.775], ["O", 0.2906, 0.4266, 0.9434], ["O", 0.0187, 0.0809, 0.9172], ["O", 0.9532, 0.5545, 0.199], ["O", 0.8455, 0.1695, 0.0472], ["Hf", 0.6179, 0.9726, 0.2153], ["Hf", 0.5945, 0.2886, 0.9103], ["Hf", 0.6147, 0.0836, 0.5173], ["O", 0.8096, 0.9938, 0.1788], ["Hf", 0.7606, 0.7598, 0.9561], ["O", 0.7284, 0.0567, 0.3657], ["O", 0.5108, 0.0263, 0.368], ["O", 0.0454, 0.0103, 0.1355], ["O", 0.0841, 0.7168, 0.1624], ["Hf", 0.8146, 0.1765, 0.2249], ["O", 0.9845, 0.8968, 0.6773], ["Hf", 0.0564, 0.2484, 0.3873], ["Hf", 0.1849, 0.0351, 0.9396], ["Hf", 0.9354, 0.7447, 0.5524], ["O", 0.6317, 0.5475, 0.7234], ["O", 0.732, 0.5942, 0.2762], ["O", 0.3868, 0.2294, 0.2351], ["O", 0.6357, 0.1512, 0.1814], ["Hf", 0.311, 0.3315, 0.7774], ["B", 0.0373, 0.6372, 0.2324], ["O", 0.6597, 0.7409, 0.8119], ["Hf", 0.3499, 0.0444, 0.2633], ["Hf", 0.1892, 0.7964, 0.4182], ["O", 0.6521, 0.1318, 0.9053], ["B", 0.6734, 0.7017, 0.2929], ["O", 0.7042, 0.6291, 0.0471], ["O", 0.2361, 0.2827, 0.4406], ["O", 0.2511, 0.6437, 0.9575], ["Hf", 0.8993, 0.99, 0.0197], ["O", 0.0077, 0.8396, 0.3984], ["O", 0.9289, 0.3707, 0.7611], ["O", 0.0857, 0.2779, 0.01], ["Hf", 0.1458, 0.8443, 0.7264], ["B", 0.1144, 0.5207, 0.3967], ["O", 0.9153, 0.8184, 0.032], ["O", 0.0448, 0.187, 0.5475], ["B", 0.3872, 0.9854, 0.7582], ["O", 0.0696, 0.6868, 0.7955], ["O", 0.65, 0.9917, 0.679], ["O", 0.2617, 0.9031, 0.3102], ["O", 0.6386, 0.392, 0.0585], ["Hf", 0.3084, 0.3799, 0.3103], ["B", 0.3121, 0.9999, 0.5556], ["Hf", 0.2876, 0.26, 0.0458], ["B", 0.2241, 0.529, 0.9651], ["B", 0.8076, 0.387, 0.7567], ["Hf", 0.5708, 0.4143, 0.6197], ["O", 0.6533, 0.895, 0.0232], ["O", 0.5582, 0.701, 0.3206], ["O", 0.816, 0.8804, 0.5225], ["O", 0.7906, 0.1239, 0.5631], ["B", 0.9506, 0.6584, 0.7942], ["O", 0.8856, 0.6605, 0.6968], ["O", 0.0899, 0.6299, 0.3462], ["Hf", 0.4569, 0.5857, 0.4047], ["O", 0.4594, 0.9676, 0.1559], ["O", 0.2245, 0.4672, 0.7271], ["O", 0.5717, 0.2456, 0.5443], ["O", 0.1055, 0.5183, 0.0031], ["O", 0.3001, 0.2333, 0.6328], ["B", 0.5932, 0.6488, 0.7693], ["O", 0.1024, 0.4217, 0.3267], ["O", 0.4711, 0.6591, 0.7705], ["O", 0.8753, 0.6085, 0.4638], ["O", 0.3329, 0.6999, 0.4781], ["Hf", 0.8998, 0.2517, 0.6119], ["O", 0.4522, 0.0639, 0.8266], ["O", 0.2719, 0.0851, 0.083], ["Hf", 0.9363, 0.2548, 0.9189], ["O", 0.1539, 0.1281, 0.2802], ["O", 0.8858, 0.1512, 0.7627], ["O", 0.7275, 0.8118, 0.2829], ["O", 0.2237, 0.9181, 0.5568], ["O", 0.7344, 0.3559, 0.2599], ["O", 0.4624, 0.2738, 0.0301]]}, "structure_after_r2scan": {"lattice_angstrom": [[11.398, 0.148, -0.185], [0.148, 11.212, -0.126], [-0.185, -0.126, 11.509]], "sites_fractional": [["O", 0.3115, 0.5522, 0.3205], ["O", 0.3054, 0.0872, 0.4758], ["O", 0.1159, 0.7231, 0.5789], ["O", 0.7606, 0.3769, 0.6454], ["Hf", 0.0725, 0.7061, 0.9837], ["Hf", 0.7794, 0.474, 0.4112], ["B", 0.2856, 0.2018, 0.5218], ["Hf", 0.7716, 0.4965, 0.1233], ["O", 0.8974, 0.3349, 0.4495], ["O", 0.4166, 0.4947, 0.5604], ["O", 0.2923, 0.7365, 0.7276], ["Hf", 0.8319, 0.9948, 0.6919], ["O", 0.9657, 0.0816, 0.3194], ["O", 0.1278, 0.8642, 0.9173], ["O", 0.4875, 0.4219, 0.3073], ["Hf", 0.6012, 0.9707, 0.8496], ["B", 0.4028, 0.7541, 0.7732], ["O", 0.9626, 0.2812, 0.23], ["O", 0.8922, 0.4037, 0.0342], ["B", 0.0619, 0.0659, 0.2374], ["O", 0.1487, 0.5058, 0.5047], ["Hf", 0.8569, 0.9282, 0.3522], ["O", 0.4422, 0.8647, 0.8013], ["Hf", 0.5532, 0.3084, 0.1857], ["O", 0.9047, 0.6439, 0.8955], ["O", 0.7498, 0.3563, 0.8535], ["Hf", 0.047, 0.4049, 0.1333], ["O", 0.2464, 0.1967, 0.8812], ["O", 0.2549, 0.978, 0.7879], ["O", 0.3957, 0.9936, 0.6371], ["O", 0.6264, 0.5056, 0.4809], ["O", 0.2284, 0.3819, 0.1594], ["O", 0.8029, 0.9362, 0.8567], ["Hf", 0.2606, 0.5872, 0.6146], ["O", 0.4932, 0.3445, 0.7734], ["O", 0.2866, 0.4226, 0.9438], ["O", 0.0115, 0.0791, 0.9207], ["O", 0.9511, 0.5606, 0.1978], ["O", 0.8431, 0.1717, 0.0483], ["Hf", 0.6193, 0.9728, 0.2046], ["Hf", 0.5968, 0.2912, 0.9106], ["Hf", 0.6249, 0.0836, 0.5088], ["O", 0.813, 0.9929, 0.1785], ["Hf", 0.7623, 0.7585, 0.9527], ["O", 0.7341, 0.068, 0.3611], ["O", 0.5166, 0.0282, 0.3632], ["O", 0.0458, 0.0089, 0.1355], ["O", 0.0859, 0.7166, 0.1629], ["Hf", 0.8167, 0.1803, 0.2245], ["O", 0.9815, 0.8966, 0.6748], ["Hf", 0.0597, 0.2495, 0.3891], ["Hf", 0.1803, 0.0356, 0.9427], ["Hf", 0.9353, 0.7447, 0.5471], ["O", 0.6377, 0.547, 0.7294], ["O", 0.7254, 0.5953, 0.2775], ["O", 0.3906, 0.228, 0.2301], ["O", 0.6362, 0.1521, 0.1751], ["Hf", 0.3151, 0.3234, 0.7812], ["B", 0.037, 0.6414, 0.2322], ["O", 0.6546, 0.7485, 0.8096], ["Hf", 0.3523, 0.0391, 0.2638], ["Hf", 0.189, 0.799, 0.4204], ["O", 0.6538, 0.1313, 0.8995], ["B", 0.6685, 0.7063, 0.2975], ["O", 0.7065, 0.6317, 0.0436], ["O", 0.2437, 0.2822, 0.4396], ["O", 0.2478, 0.6418, 0.9603], ["Hf", 0.8966, 0.9908, 0.0206], ["O", 0.0071, 0.8424, 0.3992], ["O", 0.9302, 0.3718, 0.7656], ["O", 0.0846, 0.2748, 0.0144], ["Hf", 0.1427, 0.8428, 0.7288], ["B", 0.1138, 0.5216, 0.3954], ["O", 0.9146, 0.8157, 0.0334], ["O", 0.0541, 0.1918, 0.5483], ["B", 0.3805, 0.9841, 0.7628], ["O", 0.0676, 0.6853, 0.7941], ["O", 0.6495, 0.9947, 0.673], ["O", 0.2672, 0.899, 0.3156], ["O", 0.6389, 0.3947, 0.0589], ["Hf", 0.3116, 0.379, 0.3112], ["B", 0.3054, 0.9972, 0.5601], ["Hf", 0.2888, 0.2596, 0.0471], ["B", 0.2205, 0.5266, 0.9669], ["B", 0.8087, 0.3847, 0.758], ["Hf", 0.572, 0.414, 0.6218], ["O", 0.6567, 0.9012, 0.0193], ["O", 0.5573, 0.7078, 0.3335], ["O", 0.8119, 0.881, 0.5145], ["O", 0.7985, 0.1218, 0.562], ["B", 0.9492, 0.6599, 0.7872], ["O", 0.8837, 0.6664, 0.6892], ["O", 0.0896, 0.6325, 0.3466], ["Hf", 0.4572, 0.5894, 0.4088], ["O", 0.4575, 0.9575, 0.1555], ["O", 0.2344, 0.4636, 0.7245], ["O", 0.5746, 0.2461, 0.5399], ["O", 0.1031, 0.5177, 0.0044], ["O", 0.3038, 0.2313, 0.6327], ["B", 0.5929, 0.6496, 0.7719], ["O", 0.1031, 0.4213, 0.3244], ["O", 0.4709, 0.6539, 0.7756], ["O", 0.8771, 0.6049, 0.4589], ["O", 0.3331, 0.702, 0.4858], ["Hf", 0.9063, 0.2514, 0.6122], ["O", 0.4486, 0.0658, 0.8283], ["O", 0.2713, 0.0835, 0.0844], ["Hf", 0.9324, 0.2545, 0.9211], ["O", 0.157, 0.1262, 0.2814], ["O", 0.8883, 0.1518, 0.7605], ["O", 0.7222, 0.8153, 0.2799], ["O", 0.2131, 0.9215, 0.5588], ["O", 0.7337, 0.3566, 0.26], ["O", 0.4624, 0.2758, 0.025]]}, "run_times": ["r²SCAN and HSE06 on the channel in our DFT code, 2 runs (3 to 12 atoms): 8 to 30 s each on 16 vCPUs (AMD EPYC, Intel Xeon).", "melt, quench and vibrations of the glass with PET-MAD, 6 runs (114 atoms): 2,538 to 2,713 s each on 4 vCPUs (AMD EPYC).", "r²SCAN relaxation of the glass in our DFT code, 6 runs (114 atoms): 170 to 969 s each on 16 vCPUs (AMD EPYC, Intel Xeon).", "levels of the glass in our DFT code, once with HSE06 and twice with dielectric-dependent PBE0, 6 runs (114 atoms): 505 to 909 s each on 16 vCPUs (AMD EPYC, Intel Xeon).", "melt and quench of the film with PET-MAD, 16 runs (126 atoms): 1,660 to 2,568 s each on 4 vCPUs (AMD EPYC).", "relaxation of the sheet on the film with PET-MAD and D3, 16 runs (162 atoms): 400 to 730 s each on 4 vCPUs (AMD EPYC).", "r²SCAN+rVV10 relaxation of the stack in our DFT code, 16 runs (162 atoms): 93 to 201 s each on 16 vCPUs (AMD EPYC, Intel Xeon)."]}